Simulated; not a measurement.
{"material": "amorphous SiO₂/largely crystalline HfO₂ with an oxide layer of 50% Nb and 50% W", "family": "dipole layers between amorphous silica and largely crystalline hafnia", "design": {"dopant": "W", "codopant": "Nb", "share": 50}, "added_cations_1e14_per_cm2": {"Nb": 3.63, "W": 3.63}, "method": "Learned potentials made this structure. NEP89 quenched the two films, and PET-MAD relaxed them, and then, with every mass set to 25 u, melted the middle of the stack at 5000 K, held it at 3200 K for 4.5 ps, cooled it to 1400 K in 9 ps and then to 100 K, and relaxed it. r²SCAN at 500 eV (PAW, Γ point, dipole correction) then relaxed it for up to 12 steps, towards 0.12 eV/Å. Atoms tagged 0 stayed where the potentials put them, and those tagged 2 moved as one body. The undoped stacks' and crystalline oxides' values were calculated beforehand in the DFT code, with the same PAW files. A threshold shift is the vacuum step of a blank, which is the same stack with a layer of HfO₂, less this stack's.", "check_against_measurements": "This method missed its check: for six elements, differences between mean shifts were 0.32 V off, where 0.25 was allowed and predicting no change gives 0.44. That supports a large change's direction, and not its size. The other quantities are unchecked. No measured shift was compared for Nb. No measured shift was compared for W.", "limits": "There is no silicon channel, gate metal or fixed charge, and the layer was put at the interface by hand. The potentials have no explicit long-range electrostatics. PET-MAD's energies favour large dipoles more than r²SCAN's do, so it probably exaggerates differences between layers. The slab's free faces can set its gap. The melt's height is fixed by an assumed volume for each oxide, which the added thickness mostly repeats.", "note": "This is one small glass. Its step scatters from glass to glass by 0.6 to 1.2 V, depending on the layer, so only the mean of many is a prediction. A state's shares are as the DFT code divides it among the atoms, and another division would give other shares.", "zero_of_the_shifts": "The blank only adds HfO₂ to HfO₂, which should shift nothing, yet its vacuum step lies 0.26 ± 0.05 V from that of the stack with no layer, for an unknown cause. So the zero of these shifts is unsure by about that much, and those from the blank were mostly more negative than the measured ones. This layer's mean shift is negative from the blank and positive from the stack with no layer, so the calculation doesn't show which way it moves a threshold.", "threshold_shift_of_all_cells_V": {"mean": -0.251, "standard_error": 0.067, "cells": 125, "mean_from_the_stack_with_no_layer": 0.015}, "r2SCAN": {"vacuum_step_hafnia_less_silica_eV": -1.439, "slab_gap_eV": 3.273, "highest_filled_state_shares": {"Si": 0.0, "O": 0.95, "Hf": 0.05, "Nb": 0.0, "W": 0.0}, "lowest_empty_state_shares": {"Si": 0.01, "O": 0.37, "Hf": 0.02, "Nb": 0.17, "W": 0.42}, "threshold_shift_V": -0.177, "largest_force_left_eV_per_angstrom": 0.097, "dopants": {"Nb": {"effective_coordination_number": 4.44, "oxygen_bond_angstrom": 1.89, "share_of_its_oxygens_on_Si": 0.21, "share_of_its_oxygens_on_Hf": 0.53}, "W": {"effective_coordination_number": 4.43, "oxygen_bond_angstrom": 1.832, "share_of_its_oxygens_on_Si": 0.2, "share_of_its_oxygens_on_Hf": 0.45}}, "Si_O_Si_bridges": 42, "oxygens_on_one_Si": 12, "O_O_bonds": 0}, "structure_from_the_learned_potentials": {"cell_angstrom": [10.5, 10.5, 30.0], "elements": "Si O Si O O O O O O Si O O O O Si Si O Si O Si O O O O Si O Si Si O O Si O O Si Si Si O O O Si O Si O O O Si Si Si Si O O O O O O O O O O O Si Si O O Si O O Si O O O O Hf O O O O O O O O O O O Hf Hf Hf O Hf O O O O O Hf Hf O O Hf O Hf O O O Hf O O O O Hf Hf O O Hf O O O O Hf Hf O O Hf Hf O O Hf O O Hf O O O Hf Hf O O O Hf O Hf O Hf O O Nb O O Nb O O O O O O O O O O Nb Nb W O O O O W O O W O O O W", "tags": "111010101100101011100001100001100000100110101101111001101110001000011100111121222112111212221112212122221211222122212111211211122111122112212222111111111111111111111111111111", "positions_angstrom": [[5.448, 0.101, 12.704], [0.796, 4.358, 13.112], [2.851, 9.213, 11.391], [9.895, 1.526, 6.052], [1.616, 10.215, 11.621], [2.95, 8.216, 5.33], [4.091, 9.719, 12.358], [3.954, 6.67, 8.754], [5.778, 3.95, 12.116], [7.45, 7.721, 17.016], [7.539, 0.433, 5.283], [5.524, 9.154, 5.254], [2.102, 7.73, 11.421], [8.316, 4.594, 7.695], [7.98, 9.499, 11.358], [4.426, 3.384, 8.577], [1.88, 2.547, 10.357], [7.22, 4.407, 8.909], [10.425, 0.89, 10.041], [0.412, 2.685, 6.594], [1.203, 8.597, 7.241], [1.874, 0.763, 8.219], [1.94, 2.366, 6.178], [7.274, 5.778, 9.769], [6.693, 7.076, 10.505], [10.326, 4.081, 6.03], [7.068, 9.426, 5.725], [8.041, 10.284, 8.324], [0.317, 2.795, 8.223], [5.914, 8.093, 9.521], [0.171, 0.457, 11.594], [9.375, 7.399, 7.275], [2.1, 6.208, 6.824], [9.219, 7.242, 5.658], [4.06, 9.236, 5.984], [2.875, 1.327, 7.029], [0.365, 1.849, 12.4], [3.12, 4.274, 8.249], [8.546, 5.795, 5.332], [10.295, 5.667, 12.889], [6.778, 9.711, 12.422], [1.636, 7.568, 6.051], [7.946, 7.885, 11.129], [5.764, 4.244, 8.224], [7.215, 3.182, 10.042], [5.913, 2.796, 10.997], [8.265, 1.59, 6.16], [4.408, 8.213, 8.957], [0.93, 7.047, 10.49], [4.585, 2.882, 10.082], [7.716, 10.204, 9.901], [0.289, 7.352, 5.125], [3.415, 0.221, 5.985], [10.375, 6.186, 11.366], [3.517, 9.164, 9.912], [9.588, 9.929, 7.988], [5.529, 6.679, 11.611], [5.777, 1.372, 11.729], [7.493, 6.663, 15.831], [7.849, 1.303, 7.739], [10.303, 8.498, 8.038], [2.657, 5.803, 8.298], [1.531, 5.986, 9.428], [7.112, 9.356, 7.357], [8.732, 4.411, 6.151], [4.313, 8.902, 7.535], [8.168, 8.371, 5.123], [1.01, 1.734, 9.216], [4.407, 7.199, 18.386], [0.099, 8.13, 9.598], [4.19, 2.051, 7.675], [7.878, 3.098, 5.658], [5.982, 6.617, 19.884], [2.948, 2.174, 13.12], [0.499, 5.518, 21.25], [9.826, 8.47, 20.017], [0.712, 4.286, 24.876], [8.991, 2.096, 19.453], [4.214, 4.286, 24.876], [0.713, 9.535, 24.876], [9.465, 1.877, 22.867], [3.949, 0.123, 21.206], [1.155, 3.133, 20.715], [7.714, 9.534, 24.876], [7.541, 3.101, 18.55], [2.63, 3.139, 17.216], [2.191, 7.198, 18.358], [4.215, 9.535, 24.876], [2.561, 9.031, 21.031], [5.964, 9.852, 23.056], [5.962, 1.879, 22.867], [9.465, 9.852, 23.056], [7.526, 0.263, 21.292], [0.217, 6.385, 18.544], [2.475, 4.882, 20.576], [2.463, 8.384, 24.447], [4.21, 7.095, 24.814], [3.124, 4.482, 11.873], [9.465, 3.135, 24.449], [6.202, 1.959, 19.814], [4.214, 5.72, 23.346], [7.716, 4.285, 24.877], [7.716, 7.093, 24.817], [4.215, 1.845, 24.823], [9.49, 6.591, 20.386], [2.463, 4.604, 23.058], [0.079, 5.594, 15.889], [2.73, 1.811, 18.652], [9.465, 4.599, 23.054], [5.964, 3.134, 24.45], [9.465, 8.384, 24.447], [7.715, 3.54, 21.492], [0.714, 7.093, 24.82], [4.215, 0.473, 23.351], [2.458, 7.13, 22.862], [2.299, 7.051, 20.343], [0.715, 1.844, 24.822], [2.354, 4.365, 15.479], [7.578, 4.99, 14.893], [9.742, 9.511, 18.322], [2.466, 1.882, 22.868], [5.102, 0.199, 18.476], [9.572, 3.226, 20.917], [2.464, 3.136, 24.451], [1.216, 0.028, 21.048], [2.979, 9.129, 19.114], [2.532, 1.624, 20.558], [5.965, 4.602, 23.058], [5.965, 7.128, 22.864], [5.772, 3.556, 21.084], [7.615, 6.296, 21.1], [6.211, 4.54, 19.346], [4.506, 2.904, 16.354], [7.715, 0.47, 23.349], [0.713, 5.722, 23.346], [0.027, 0.566, 17.314], [3.764, 3.194, 20.913], [7.714, 1.843, 24.818], [0.715, 0.472, 23.35], [0.585, 6.781, 13.778], [7.716, 5.719, 23.347], [9.467, 7.127, 22.864], [5.964, 8.385, 24.446], [2.465, 9.856, 23.059], [6.142, 8.685, 16.833], [4.538, 9.1, 17.769], [6.982, 1.8, 17.071], [1.049, 8.816, 17.604], [4.705, 5.406, 12.711], [7.397, 6.987, 18.484], [0.592, 3.471, 17.537], [7.777, 10.237, 18.726], [4.484, 5.578, 21.138], [8.821, 5.299, 13.398], [2.407, 7.001, 16.257], [5.858, 8.759, 20.097], [5.437, 0.575, 14.272], [9.391, 10.026, 11.973], [2.123, 1.562, 16.015], [10.014, 4.891, 17.487], [5.864, 1.94, 15.608], [1.864, 5.983, 14.934], [5.718, 5.438, 14.236], [3.306, 9.63, 16.489], [9.096, 4.635, 19.406], [8.259, 4.228, 16.862], [6.496, 10.495, 19.873], [3.228, 6.266, 13.744], [0.886, 9.86, 14.872], [1.477, 10.405, 16.366], [2.629, 4.939, 18.605], [8.82, 8.552, 16.94], [6.886, 3.076, 14.65], [1.885, 3.089, 12.167]]}, "structure_after_r2SCAN": {"cell_angstrom": [10.5, 10.5, 30.0], "elements": "Si O Si O O O O O O Si O O O O Si Si O Si O Si O O O O Si O Si Si O O Si O O Si Si Si O O O Si O Si O O O Si Si Si Si O O O O O O O O O O O Si Si O O Si O O Si O O O O Hf O O O O O O O O O O O Hf Hf Hf O Hf O O O O O Hf Hf O O Hf O Hf O O O Hf O O O O Hf Hf O O Hf O O O O Hf Hf O O Hf Hf O O Hf O O Hf O O O Hf Hf O O O Hf O Hf O Hf O O Nb O O Nb O O O O O O O O O O Nb Nb W O O O O W O O W O O O W", "tags": "111010101100101011100001100001100000100110101101111001101110001000011100111121222112111212221112212122221211222122212111211211122111122112212222111111111111111111111111111111", "positions_angstrom": [[5.46, 0.047, 12.684], [0.893, 4.344, 13.099], [2.854, 9.192, 11.382], [9.895, 1.526, 6.052], [1.623, 10.207, 11.582], [2.95, 8.216, 5.33], [4.096, 9.676, 12.347], [3.954, 6.67, 8.754], [5.866, 3.888, 12.109], [7.641, 7.506, 17.104], [7.539, 0.433, 5.283], [5.524, 9.154, 5.254], [2.1, 7.716, 11.424], [8.316, 4.594, 7.695], [8.0, 9.472, 11.345], [4.426, 3.384, 8.577], [1.912, 2.524, 10.334], [7.225, 4.378, 8.905], [10.422, 0.895, 10.036], [0.412, 2.685, 6.594], [1.203, 8.597, 7.241], [1.874, 0.763, 8.219], [1.94, 2.366, 6.178], [7.283, 5.738, 9.78], [6.716, 7.049, 10.502], [10.326, 4.081, 6.03], [7.068, 9.426, 5.725], [8.041, 10.284, 8.324], [0.317, 2.795, 8.223], [5.926, 8.063, 9.522], [0.181, 0.454, 11.584], [9.375, 7.399, 7.275], [2.1, 6.208, 6.824], [9.219, 7.242, 5.658], [4.06, 9.236, 5.984], [2.875, 1.327, 7.029], [0.382, 1.849, 12.387], [3.12, 4.274, 8.249], [8.546, 5.795, 5.332], [10.331, 5.618, 12.876], [6.788, 9.655, 12.4], [1.636, 7.568, 6.051], [7.985, 7.86, 11.095], [5.764, 4.244, 8.224], [7.235, 3.126, 10.007], [5.942, 2.741, 10.974], [8.265, 1.59, 6.16], [4.423, 8.203, 8.953], [0.932, 7.041, 10.486], [4.606, 2.869, 10.077], [7.72, 10.192, 9.899], [0.289, 7.352, 5.125], [3.415, 0.221, 5.985], [10.395, 6.171, 11.371], [3.524, 9.146, 9.906], [9.588, 9.929, 7.988], [5.59, 6.64, 11.636], [5.781, 1.315, 11.7], [7.687, 6.413, 15.95], [7.849, 1.303, 7.739], [10.303, 8.498, 8.038], [2.657, 5.803, 8.298], [1.533, 5.98, 9.428], [7.112, 9.356, 7.357], [8.732, 4.411, 6.151], [4.313, 8.902, 7.535], [8.168, 8.371, 5.123], [1.009, 1.729, 9.209], [4.468, 6.901, 18.394], [0.104, 8.13, 9.597], [4.19, 2.051, 7.675], [7.878, 3.098, 5.658], [5.976, 6.394, 19.856], [2.988, 2.028, 13.058], [0.38, 5.272, 21.153], [10.016, 8.246, 19.948], [0.648, 4.111, 24.815], [9.019, 1.906, 19.453], [4.15, 4.111, 24.815], [0.649, 9.36, 24.815], [9.401, 1.702, 22.806], [3.864, -0.098, 21.165], [1.146, 2.912, 20.649], [7.65, 9.359, 24.814], [7.582, 2.92, 18.529], [2.724, 2.918, 17.165], [2.232, 6.977, 18.308], [4.151, 9.36, 24.815], [2.446, 8.809, 20.988], [5.9, 9.677, 22.995], [5.898, 1.704, 22.806], [9.401, 9.677, 22.994], [7.468, 0.044, 21.236], [0.26, 6.115, 18.418], [2.428, 4.655, 20.52], [2.399, 8.209, 24.386], [4.146, 6.92, 24.753], [3.228, 4.375, 11.9], [9.401, 2.96, 24.388], [6.199, 1.779, 19.746], [4.15, 5.545, 23.285], [7.652, 4.11, 24.816], [7.652, 6.918, 24.756], [4.151, 1.67, 24.762], [9.411, 6.399, 20.203], [2.399, 4.429, 22.997], [0.065, 5.229, 15.735], [2.783, 1.59, 18.602], [9.401, 4.424, 22.993], [5.9, 2.96, 24.389], [9.401, 8.209, 24.386], [7.684, 3.324, 21.422], [0.65, 6.918, 24.759], [4.151, 0.298, 23.29], [2.394, 6.955, 22.802], [2.252, 6.79, 20.295], [0.651, 1.669, 24.761], [2.375, 4.059, 15.378], [7.697, 4.811, 14.887], [9.888, 9.403, 18.32], [2.402, 1.707, 22.807], [5.169, 0.023, 18.348], [9.579, 3.102, 20.891], [2.4, 2.962, 24.39], [1.155, -0.149, 20.947], [3.059, 8.861, 19.126], [2.524, 1.42, 20.497], [5.901, 4.427, 22.997], [5.901, 6.953, 22.803], [5.747, 3.372, 21.03], [7.594, 6.072, 21.087], [6.219, 4.371, 19.291], [4.652, 2.834, 16.419], [7.651, 0.295, 23.288], [0.649, 5.547, 23.286], [0.211, 0.361, 17.207], [3.75, 2.981, 20.894], [7.65, 1.668, 24.757], [0.651, 0.297, 23.289], [0.62, 6.688, 13.818], [7.652, 5.544, 23.286], [9.403, 6.952, 22.804], [5.9, 8.21, 24.385], [2.401, 9.681, 22.998], [6.275, 8.38, 16.94], [4.652, 8.826, 17.819], [7.078, 1.587, 17.038], [1.137, 8.604, 17.575], [4.818, 5.336, 12.742], [7.639, 6.803, 18.603], [0.676, 3.192, 17.455], [7.892, 10.055, 18.685], [4.476, 5.39, 21.076], [8.862, 5.189, 13.344], [2.394, 6.633, 16.258], [5.861, 8.596, 19.91], [5.455, 0.487, 14.256], [9.404, 10.019, 11.966], [2.401, 1.263, 15.97], [10.085, 4.607, 17.396], [5.936, 1.8, 15.615], [1.875, 5.697, 14.867], [5.846, 5.352, 14.258], [3.417, 9.243, 16.494], [9.08, 4.414, 19.304], [8.314, 3.962, 16.82], [6.545, 10.34, 19.746], [3.286, 6.086, 13.757], [1.098, 9.62, 14.791], [1.663, 10.142, 16.302], [2.664, 4.681, 18.568], [8.966, 8.394, 16.97], [6.948, 2.924, 14.625], [1.962, 3.02, 12.147]]}, "run_times": ["melt and quench of 2 cells with the learned potential PET-MAD, 64 runs (174 atoms): 2,181 to 5,642 s each on 4 vCPUs (AMD EPYC, Intel Xeon).", "r²SCAN relaxation, 128 runs (174 atoms): 111 to 949 s each on 16 vCPUs (AMD EPYC, Intel Xeon).", "HSE06 single point, 4 runs (174 atoms): 442 to 530 s each on 16 vCPUs (AMD EPYC)."]}